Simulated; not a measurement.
{"formula": "Ca2NpF8", "space_group": "I4/mmm", "property": "band gap", "method": {"name": "HSE06, without phonons or spin–orbit coupling", "program": "dft", "known_error": "We have no test on such magnets, and in our tests on four magnetic dioxides of actinides HSE06 missed the measured gap by 0.3 eV on average."}, "notes": ["The least direct gap is taken within one spin.", "Spin–orbit coupling, which is left out, splits a partly filled f shell, and may change this gap markedly.", "Coordinates of k are in the reciprocal axes of the conventional cell.", "The remaining notes are on the crystal's structure and ground state.", "A partly filled 5f shell has several states in r²SCAN, and a calculation can end in one that is up to 0.1 eV per atom above the lowest, with another gap and another ranking of the magnetic orders.", "The ground state's moments on neptunium are the spins alone, without the orbital moments that spin–orbit coupling brings. The real moments on neptunium, and their order, may be quite different, or they may vanish.", "r²SCAN puts the filled 5f levels of neptunium too high and the empty ones too low, so the real gap may be much wider than r²SCAN's, as it was by 1.5 to 2 eV in our tests of three dioxides.", "r²SCAN can choose the wrong magnetic order, or give one to a crystal that really has none."], "caution": "The crystal's structure or ground state is in some doubt; see the notes after the results.", "values": {"band_gap_eV": 4.08, "gap_type": "indirect", "valence_top_at": "zone-boundary point k = (0.5, 0.5, 0)", "conduction_bottom_at": "zone-boundary point k = (0, 0, 1)", "least_direct_gap_eV": 4.12, "least_direct_gap_at": "zone-boundary point k = (0.5, 0.5, 0)", "band_gap_with_spin_orbit_eV": null}, "structure": {"cell": {"a": 5.518, "c": 10.789}, "sites": [["Ca", "4d", 0, 0.5, 0.25], ["Np", "2a", 0, 0, 0], ["F", "16m", 0.2317, 0.2317, 0.1273]], "relaxed_in": "r²SCAN", "starting_structure": "a calculated one, made by putting other elements into a structure from the Materials Project or the Crystallography Open Database and relaxing it with the learned potential PET-OMat"}, "ground_state": {"method": "r²SCAN", "program": "dft", "energy_above_hull_meV_per_atom": 50, "band_gap_eV": 1.71, "band_gap_with_spin_orbit_eV": 1.55, "magnetic_order": "ferromagnetic", "kind_of_order_is_decided_in_this_method": false}, "notes_on_the_results": {"notes": ["Both edges belong to the majority spin.", "HSE06 with spin–orbit coupling isn't set up here for magnets. The change that the coupling makes in r²SCAN would leave a gap of 3.93 eV, but what it does to this partly filled shell there needn't hold in HSE06.", "The remaining notes are on the crystal's structure and ground state.", "The magnetic order is undecided, since the lowest states are too close to rank with confidence."]}, "run_times": {"this_property": ["HSE06 single point with band energies, 2 runs (11 atoms, 75 k-points, bands at 6 k-points, spin-polarised): 2.7 to 3.9 min each on 16 vCPUs (Intel Xeon).", "PBEsol+U single point, 2 runs (11 atoms, 16 k-points, spin-polarised): 6 to 8 s each on 4 vCPUs (Intel Xeon).", "PBEsol+U search for the lowest filling of the orbitals (11 atoms, 16 k-points, spin-polarised, light settings): 38 s on 4 vCPUs (Intel Xeon).", "Together these used 1.8 vCPU-hours."]}}